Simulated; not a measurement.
{"film": "Ru", "face": "Ru(0001)", "precursor": "Ru(acac)3", "co_reactants": ["SiH4"], "abbreviations": {"Hacac": "acetylacetone (enol), C5H8O2", "acac": "acetylacetonate, C5H7O2"}, "about": "A calculated cycle of thermal atomic layer deposition (ALD), in growth on one face of the film itself, so it says nothing of nucleation on another material. Its values are calculated, and use a measurement only where they say so. The precursor and the process may never have been tried, and volatility wasn't calculated. * marks an adsorbed species, (g) a gas and (s) a solid. Formulas show which atoms are joined, and no multiple bonds.", "caveat": "In rev-vdW-DF2's tests of this slab with Cl, CO and an adatom, a finer k-mesh than the energies' moved an energy of adsorption by up to 0.01 eV (0.5%), a wider cell (where the site was the same) by 0.01 eV (0.6%), and more held layers by 0.07 eV (3.3%), where the percentages are of those energies' mean size.", "series": ["Thermal ALD on Ru(0001) with SiH4, in which the metal's precursor changes", "Thermal ALD on Ru(0001) from Ru(acac)3, in which the co-reactant changes", "Thermal ALD from Ru(acac)3 and SiH4, in which the film or its face changes"], "conditions": "Ru(acac)3 at 10 Pa for 2 s, then SiH4 at 100 Pa for 10 s, each followed by 5 s in vacuum.", "method": {"slab": "The slab was cut from the crystal at rev-vdW-DF2's lattice (a = 2.711, c = 4.276 Å), and is 6.4 Å thick, with its lowest 50% of atoms held.", "dft": "Plane-wave PAW DFT in our DFT code. Each adsorbed fragment and each step was calculated alone on a slab about 11 to 14 Å wide. Learned potentials proposed poses and paths, and rev-vdW-DF2 gave the structures and the adsorbates' harmonic vibrations. r²SCAN+rVV10, optB88-vdW and RPBE are single points on those. optB88-vdW is close kin to rev-vdW-DF2, so their agreement shows little. RPBE has no dispersion, and can leave a molecule unbound on those structures, which acts as a false barrier to its landing, so its kinetics means little for bulky precursors.", "network": "The steps were listed by rule: the loss of each ligand, the scissions of small fragments, chosen transfers of H and of ligands, and the ways to volatile products. A step outside that list may be faster. A metal complex or silane that any of our cycles doses is taken only in the pose in which it lands, even where a step makes it on the face. Some have a form that is lower by 0.2 to about 2 eV, so such a step can be far too slow. A larger ligand breaks down only by the one or two routes that a rough search with the learned potential PET-MAD found easiest, and takes H in one order. That choice matters: for one Ru precursor, adding other cycles' carbon fragments cut the growth 7 to 600 times, and the precursor's own deposition thousands of times.", "rates": "Harmonic transition-state theory, on the adsorbates' own modes less a saddle's lowest, with those under 50 cm⁻¹ raised to that, and ideal gases with their full entropy. There's no tunnelling, and equivalent paths count once. Diffusion and a molecule's landing in its adsorbed state are assumed to have no barrier. An atom joins or leaves a solid, with no barrier, as a bare adatom. On a flat face a lone one usually lies well above the solid, so the last ligand may leave more easily at a real step or island. A metal atom can also do so with one of the face's O, as at a kink, and in a further run with one halogen. Either can give etching, which may or may not be real. Where DFT's layers of a compound film's own elements, or of Al or Zn, gather into islands, atoms also pass straight between those and the solids, which can speed etching as well as growth, though a step's values are a lone adatom's. Other atoms first have to leave theirs.", "simulation": "Our own mean-field rate equations, with 15 sites a nm² and nothing fitted to measurements, ran from the clean face for up to 100 cycles. Residues can go on building up for thousands, so even a growth that isn't marked as still changing may later fall, or stop. By-products never return, one with a metal, Si or B but no C or H leaves no faster than its vapour pressure in that functional allows (where it isn't also a reactant, and the calculated solids and 100 Pa of O2 can make it up; RPBE's is often many powers of ten above the others', and can give false etching), and the face keeps its structure. In a cycle, residues stay on top and block the face, and a solid that their chemical potentials favour is only noted. The precursor was also run by itself, on the steps that all its cycles on this face share, and once more with its metal's carbides, nitrides, oxides and phosphides free to grow and one atomic layer of the film within reach. Any carbon of its own can also become graphite, with no barrier, in a third such run, and in no other. In those three its own O, and its N except on a nitride, are crowded as its other fragments are. No other solid has a surface of its own, so the model can miss the growth of an oxide that ends a real window. The cycles ended sooner only where they repeated exactly, or were very slow to integrate. Any others are marked as still changing if their deposit varied by over 5% plus 0.005 atoms a nm² in the last 30, unless they swing. A swing's mean can depend on the time steps. Si or B that nothing takes up stays adsorbed, so its dose limits itself by assumption. Bare foreign adatoms that are under 1e-20 a site name no solid, unless the face also holds islands of them, or bare carbon chains.", "crowding": "A fragment's binding weakens as in DFT's layers of it, or of one with the same two or more atoms other than H, and steeply beyond the densest, which a small cell can make too sharp for a large ligand. Any other, and NH3, is raised by the layer's spreading pressure times its van der Waals footprint, and if it's volatile by at most its binding. Any attraction in DFT's layers is left out, unless single atoms gather into islands. A gas with a calculated vapour pressure counts as volatile above 1e-4 Pa, a sharp switch that can itself start or stop the growth. Only this cycle's own layers lend their curves, so another cycle on this face may crowd the same fragment differently. A molecule that may lie on top of the layer takes almost no room, so one that evaporates slowly can pile up past a layer. A metal complex's saddle is raised as its reactants are, and any other by the mean of its two sides. There are no hydrogen bonds between unlike species, so NH3 and H2O are hindered too much. In 5678 of our rev-vdW-DF2 calculations of a fragment or a saddle in a layer of another, made after this rule was chosen, the mean rise was 0.52 eV, and 0.80 eV by this rule, whose mean error was 0.50 eV (77% of the rises' mean size). 40% of those layers were of O, CO, Cl or F, and 75% on pure metals. A full layer can jam, since a step's products need their whole size in it, which can give a false lack of growth. Growth can be very sensitive to those sizes: making one residue 7% smaller cut one cycle's a hundredfold, and giving fragments that differ only in H their own sizes, in place of one, moved some onsets by over 200 K, in several functionals alike. The model also assumes that H crowds only H, that bare metal atoms crowd only each other, that a co-reactant's own O, N, halogen, Si, B, Al or Zn species crowd only each other (but for O beside a halide or oxide precursor), and that all the rest crowd each other. In DFT's layers those groups do crowd each other. The assumption stands in for a real layer's defects and for reactions on top of it, so the groups' amounts can add up to more than a real face holds. One further run has a single group. Where a layer was calculated in two cells, and its lone fragment binds more strongly in the wider one than in the narrower, that gain is left out, as is any smaller repulsion."}, "checks_against_measurements": ["This model missed our pass mark against published processes (70% of each outcome right, and temperatures within 50 K, better than guessing their median and 75% in order). So did an earlier version, whose cases guided its changes. It ran at its own doses, on flat faces, and is fitted to no case, but wasn't built blind to any. Growth counted, self-limited or not, at any temperature that the paper tried, unless one foreign solid stayed favoured. The figures are rev-vdW-DF2's. Its new cases are too few for a pass. Of 6 processes that grew the metal, it grew it in 3, but all of those are just old cases with one more dose. In 6 that grew an oxide or a nitride, it grew no metal, but nothing else either. For 7 precursors, its temperatures of decomposition were a mean 219 K from the published ones (42% of the absolute temperature; +162 K with its sign), or 120 K (23%; +40 K) if their carbon can become graphite, against 85 K for guessing their median. Many of the published ones are only upper bounds, and one is disputed. On the old cases, which are no test of the changes, it grew the metal in 19 of the 24 that did (RPBE in 4, and rev-vdW-DF2 in 2 if every adsorbate crowds every other), and wrongly in 3 of the 11 that didn't. It was off by 78 K (16%; +58 K) in 18 lowest reported temperatures of growth, against 47 K for guessing, and by 267 K (50%; +255 K) in 8 of decomposition, or 126 K (24%; +37 K) with graphite, against 86 K. Temperatures outside 50 to 650 °C count as those ends, and without graphite 9 of the 15 precursors didn't decompose below 650 °C. Most of the processes that grew the metal burn the ligands of Ru, Rh or Ir, and none confirms the model's growth from a chloride, or of a silicide or an aluminide.", "Against the tabulated enthalpies of 26 whole reactions of 12 precursors (halides, carbonyls and RuO₄), for each molecule of precursor, the mean absolute error was 1.57 eV (47% of the mean size) in rev-vdW-DF2, 1.59 (47%) in r²SCAN+rVV10, 1.94 (57%) in optB88-vdW and 1.76 (52%) in RPBE. Every one was too far uphill in every method, so the methods' spread doesn't show this error. VASP repeated three of them in all but RPBE, and was a further 0.05 to 0.36 eV uphill (2% to 13% of the error). In rev-vdW-DF2, 93 differences between them of over 0.3 eV (5.1 on average) were 15% off, and 95% had the right sign. So rev-vdW-DF2 missed our pass mark (0.5 eV and 15%). For 3 that burn two precursors' ligands, the mean absolute error was 5.53 eV (8.9% of the mean size) in rev-vdW-DF2, 4.46 (7.1%) in r²SCAN+rVV10, 5.67 (9.1%) in optB88-vdW and 4.88 (7.8%) in RPBE. So rev-vdW-DF2 missed our pass mark (the same).", "Against 15 barriers of small molecules on Ru, Rh, Ir and NiAl, derived from measurements (three are those of functionals that match molecular beams, one of them RPBE), the mean absolute error was 0.41 eV (46% of the mean size) in rev-vdW-DF2, 0.50 (55%) in r²SCAN+rVV10, 0.35 (39%) in optB88-vdW and 0.16 (18%) in RPBE. On average rev-vdW-DF2 put the 7 from the gas 0.56 eV (77%) too low, the 5 splittings on the surface 0.29 eV (31%) too low and the 3 recombinations 0.28 eV (22%) too high. In rev-vdW-DF2, 29 differences between them of over 0.2 eV (0.87 on average) were 58% off, and 86% had the right sign. So rev-vdW-DF2 missed our pass mark (0.2 eV and 25%, with differences under 50% off and 85% right in sign). RPBE met it. Trends between faces are barely tested. No measured case had a halogen, a precursor or a large ligand, or was on Mo or a silicide.", "Against 9 binding energies of H, O and small molecules on Ru, Rh and Ir, derived from measurements, the mean absolute error was 0.33 eV (29% of the mean size) in rev-vdW-DF2, 0.49 (43%) in r²SCAN+rVV10, 0.33 (29%) in optB88-vdW and 0.29 (25%) in RPBE. In rev-vdW-DF2, all of them were too strong. RPBE's error is mostly that of NH₃ and two alkanes, which it binds too weakly or not at all. In rev-vdW-DF2, 7 differences between them of over 0.2 eV (0.61 on average) were 25% off, and 100% had the right sign. So rev-vdW-DF2 missed our pass mark (0.2 eV and 25%, with differences under 50% off and 85% right in sign). Trends between faces are barely tested. No measured case had a halogen, a precursor or a large ligand, or was on Mo or a compound."], "this_network": {"fragments": 63, "steps": {"with a saddle": 86, "with no saddle on their lowest proposed path": 2, "with an estimated top": 2, "dropped, since a fragment of theirs falls apart by itself": 2}, "layers": 14}, "how_steps_are_given": "Each functional's list is the reaction energy and the barrier (electronic, in eV), and log10 of the rate constant per second at 200, 300 and 400 °C. All are for the bare face, and count from reactants that lie apart, so crowding changes them. A rate is the constant times each reactant's coverage, and a landing's is for one site at its dose's pressure. The bonds and the prefactor are rev-vdW-DF2's, and the prefactor goes with the electronic barrier at 300 °C. The lists of fastest steps rank only scissions, chosen transfers and desorption, and not additions or most other reverse steps, which may be faster.", "cycle": {"simulation": "rev-vdW-DF2's at 400 °C", "outcome": "no growth of Ru, with solid SiC favoured", "route": "A closed route for one unit of film, which doesn't run at any useful rate. It's pieced together from the commonest steps in any of that simulation's cycles, with a preference for taking up a co-reactant and for ordinary by-products.", "net": {"reaction": "Ru(acac)3(g) + 3/2 SiH4(g) → Ru(s) + 3/2 SiH3OC(CH3)(CHC(CH3)(O))(g) + 3 C2H4(g) + 3/2 CO2(g)", "electronic energy, and free energy at 200, 300 and 400 °C with each gas at 1 bar, in eV": {"rev-vdW-DF2": [0.69, -2.2, -2.77, -3.34], "r²SCAN+rVV10": [1.16, -1.73, -2.3, -2.87], "optB88-vdW": [0.84, -2.06, -2.63, -3.2], "RPBE": [-0.35, -3.25, -3.82, -4.39]}, "agreement": "The functionals agree on the sign at 300 °C, where they differ by up to 1.52 eV, or 53% of its mean size.", "by_other_methods": {"about": "Enthalpy at 298 K, partly from measurement. The gases and the solid's free atoms are in each method, in Gaussians, with rev-vdW-DF2's vibrations. The atoms condense by their elements' measured enthalpies of sublimation (CRC Handbook, 2000), and a compound forms from its elements in rev-vdW-DF2. It has no spin–orbit coupling, whose lowering of a heavy atom would put deposition further downhill. No rate or simulation uses it. Against the tabulated enthalpies of 12 reductions of gaseous halides and oxides by H₂, the mean absolute error was 0.46 eV (20% of the mean size) in ωB97M-V, 0.55 (23%) in ωB97M(2) and 0.35 (15%) in CCSD(T). So ωB97M-V missed our pass mark (0.5 eV and 15%). On the 26 reactions by which the slabs' methods were checked, the mean absolute error was 0.72 eV (21% of the mean size) in ωB97M-V, 0.85 (25%) in ωB97M(2) and 0.32 (9.4%) in CCSD(T). On the 3 that burn ligands, the mean absolute error was 1.68 eV (2.7% of the mean size) in ωB97M-V, 1.68 (2.7%) in ωB97M(2) and 0.32 (2.1%) in CCSD(T) (on the 1 that gave a value). No scored case had Rh or Ir.", "enthalpy_at_25_°C_eV": {"ωB97M-V": -0.03, "ωB97M(2)": 0.37}}}, "doses": [{"dose": "Ru(acac)3", "sum": "Ru(acac)3(g) + 3 C2* + 3/2 Si* → Ru(s) + 3/2 SiH3OC(CH3)(CHC(CH3)(O))(g) + 3/2 CO2(g) + 6 CHC*", "steps": [{"step": "Ru(acac)3(g) → Ru(acac)3*", "rev-vdW-DF2": [-3.3, 0.0, 3.6, 3.6, 3.5], "r²SCAN+rVV10": [-3.88, 0.0, 3.6, 3.6, 3.5], "optB88-vdW": [-3.23, 0.0, 3.6, 3.6, 3.5], "RPBE": [1.01, 1.01, -16.8, -15.0, -13.7]}, {"step": "Ru(acac)3* → Ru(acac)2* + acac*", "note": "Its top is the highest of several saddles.", "rev-vdW-DF2": [-1.77, 0.41, 8.1, 8.9, 9.5], "r²SCAN+rVV10": [-1.97, 0.45, 7.7, 8.6, 9.2], "optB88-vdW": [-1.48, 0.37, 8.5, 9.3, 9.8], "RPBE": [-0.64, 0.32, 9.1, 9.8, 10.2], "bonds_at_the_saddle": "Ru–O 2.08 Å", "log10_prefactor": 12.5}, {"step": "Ru(acac)2* → Ru(CH3C(O)CHC(CH2)O)(acac)* + H*", "rev-vdW-DF2": [-0.67, 0.23, 11.9, 12.1, 12.3], "r²SCAN+rVV10": [-0.81, 0.16, 12.7, 12.8, 12.9], "optB88-vdW": [-0.61, 0.32, 11.0, 11.3, 11.6], "RPBE": [-0.55, 0.34, 10.7, 11.1, 11.4], "bonds_at_the_saddle": "C–H 1.40 Å", "log10_prefactor": 14.1}, {"step": "Ru(CH3C(O)CHC(CH2)O)(acac)* → Ru(acac)* + CH3C(O)CHC(CH2)O*", "note": "Its top is the highest of several saddles.", "rev-vdW-DF2": [0.34, 1.27, 0.2, 2.5, 4.1], "r²SCAN+rVV10": [0.42, 1.4, -1.2, 1.3, 3.1], "optB88-vdW": [0.26, 1.33, -0.4, 2.0, 3.7], "RPBE": [-0.86, 1.04, 2.6, 4.5, 5.8], "bonds_at_the_saddle": "Ru–O 2.94 Å", "log10_prefactor": 13.6}, {"step": "Ru(acac)* → Ru* + acac*", "times": "1/2", "rev-vdW-DF2": [-0.22, 0.58, 6.5, 7.4, 8.1], "r²SCAN+rVV10": [-0.29, 0.49, 7.5, 8.2, 8.8], "optB88-vdW": [-0.07, 0.67, 5.5, 6.6, 7.4], "RPBE": [0.7, 1.43, -2.6, -0.1, 1.7], "bonds_at_the_saddle": "Ru–O 2.18 Å", "log10_prefactor": 12.5}, {"step": "Ru(acac)* → Ru(CH3C(O)CHC(CH2)O)* + H*", "times": "1/2", "rev-vdW-DF2": [-0.72, 0.23, 10.7, 10.9, 11.0], "r²SCAN+rVV10": [-0.91, 0.08, 12.4, 12.2, 12.1], "optB88-vdW": [-0.56, 0.43, 8.6, 9.2, 9.5], "RPBE": [0.11, 1.06, 1.9, 3.6, 4.8], "bonds_at_the_saddle": "C–H 1.39 Å", "log10_prefactor": 12.9}, {"step": "Ru(CH3C(O)CHC(CH2)O)* → Ru* + CH3C(O)CHC(CH2)O*", "times": "1/2", "rev-vdW-DF2": [-0.05, 0.51, 7.1, 8.0, 8.7], "r²SCAN+rVV10": [-0.1, 0.51, 7.1, 8.0, 8.7], "optB88-vdW": [0.04, 0.51, 7.1, 8.0, 8.7], "RPBE": [0.18, 0.55, 6.7, 7.7, 8.4], "bonds_at_the_saddle": "Ru–O 2.33 Å", "log10_prefactor": 12.5}, {"step": "CH3C(O)CHC(CH2)O* → CH2C(O)CHC(CH2)O* + H*", "times": "3/2", "rev-vdW-DF2": [-0.6, 0.17, 11.9, 12.1, 12.2], "r²SCAN+rVV10": [-0.65, 0.18, 11.8, 12.0, 12.1], "optB88-vdW": [-0.53, 0.25, 11.0, 11.3, 11.5], "RPBE": [-0.47, 0.27, 10.9, 11.2, 11.4], "bonds_at_the_saddle": "C–H 1.44 Å", "log10_prefactor": 13.5}, {"step": "CH2C(O)CHC(CH2)O* → CH2C(O)CHC(CH)O* + H*", "times": "3/2", "rev-vdW-DF2": [0.43, 0.96, 4.6, 6.2, 7.2], "r²SCAN+rVV10": [0.42, 0.98, 4.4, 6.0, 7.1], "optB88-vdW": [0.56, 1.09, 3.3, 5.0, 6.3], "RPBE": [0.59, 1.13, 2.9, 4.7, 6.0], "bonds_at_the_saddle": "C–H 1.65 Å", "log10_prefactor": 14.6}, {"step": "CH2C(O)CHC(CH)O* → CH2C(O)CHC(C)O* + H*", "times": "3/2", "rev-vdW-DF2": [-0.2, 0.45, 9.4, 10.1, 10.6], "r²SCAN+rVV10": [-0.29, 0.41, 9.9, 10.5, 10.9], "optB88-vdW": [-0.16, 0.5, 8.9, 9.7, 10.2], "RPBE": [-0.2, 0.45, 9.4, 10.1, 10.5], "bonds_at_the_saddle": "C–H 1.62 Å", "log10_prefactor": 14.0}, {"step": "CH2C(O)CHC(C)O* → CH2C(CH)O* + CCO*", "times": "3/2", "rev-vdW-DF2": [0.13, 0.92, 5.1, 6.7, 7.9], "r²SCAN+rVV10": [0.21, 1.06, 3.6, 5.5, 6.9], "optB88-vdW": [0.12, 0.91, 5.2, 6.8, 8.0], "RPBE": [-0.25, 0.66, 7.9, 9.1, 9.9], "bonds_at_the_saddle": "C–C 1.93 Å", "log10_prefactor": 14.9}, {"step": "CH2C(CH)O* → CH2C(C)O* + H*", "times": "3/2", "rev-vdW-DF2": [-0.27, 0.37, 10.2, 10.7, 11.1], "r²SCAN+rVV10": [-0.33, 0.36, 10.3, 10.8, 11.2], "optB88-vdW": [-0.23, 0.41, 9.7, 10.3, 10.8], "RPBE": [-0.22, 0.41, 9.7, 10.3, 10.8], "bonds_at_the_saddle": "C–H 1.61 Å", "log10_prefactor": 14.0}, {"step": "CH2C(C)O* → CCO* + CH2*", "times": "3/2", "rev-vdW-DF2": [-0.27, 0.54, 8.8, 9.7, 10.3], "r²SCAN+rVV10": [-0.24, 0.63, 7.9, 9.0, 9.7], "optB88-vdW": [-0.24, 0.61, 8.1, 9.1, 9.8], "RPBE": [-0.49, 0.41, 10.3, 10.9, 11.3], "bonds_at_the_saddle": "C–C 1.91 Å", "log10_prefactor": 14.5}, {"step": "CCO* → CO* + C*", "times": "3", "rev-vdW-DF2": [-0.63, 0.38, 9.0, 9.6, 10.0], "r²SCAN+rVV10": [-0.81, 0.31, 9.7, 10.2, 10.6], "optB88-vdW": [-0.62, 0.43, 8.4, 9.2, 9.7], "RPBE": [-0.59, 0.44, 8.4, 9.1, 9.6], "bonds_at_the_saddle": "C–C 1.76 Å", "log10_prefactor": 13.0}, {"step": "CO* → C* + O*", "times": "3/2", "rev-vdW-DF2": [-0.25, 2.03, -8.7, -5.1, -2.5], "r²SCAN+rVV10": [-0.44, 2.07, -9.1, -5.4, -2.8], "optB88-vdW": [-0.18, 2.13, -9.8, -5.9, -3.2], "RPBE": [0.21, 2.42, -12.9, -8.5, -5.4], "bonds_at_the_saddle": "C–O 1.77 Å", "log10_prefactor": 12.8}, {"step": "CO* + O* → CO2*", "times": "3/2", "rev-vdW-DF2": [1.39, 1.67, -4.9, -1.8, 0.4], "r²SCAN+rVV10": [1.45, 1.85, -6.7, -3.3, -0.9], "optB88-vdW": [1.46, 1.68, -5.0, -1.9, 0.3], "RPBE": [1.5, 1.68, -4.9, -1.8, 0.3], "bonds_at_the_saddle": "O–C 1.69 Å", "log10_prefactor": 12.9}, {"step": "CO2* → CO2(g)", "times": "3/2", "rev-vdW-DF2": [0.5, 0.5, 10.9, 11.8, 12.4], "r²SCAN+rVV10": [0.74, 0.74, 8.3, 9.7, 10.6], "optB88-vdW": [0.45, 0.45, 11.4, 12.2, 12.8], "RPBE": [-0.37, 0.0, 13.0, 13.1, 13.1], "log10_prefactor": 16.2}, {"step": "CH2* → CH* + H*", "times": "3/2", "rev-vdW-DF2": [-0.59, 0.07, 12.9, 12.9, 13.0], "r²SCAN+rVV10": [-0.65, 0.06, 13.0, 13.0, 13.0], "optB88-vdW": [-0.57, 0.08, 12.7, 12.8, 12.8], "RPBE": [-0.55, 0.07, 12.8, 12.9, 12.9], "bonds_at_the_saddle": "C–H 1.50 Å", "log10_prefactor": 13.5}, {"step": "C2* + H* → CHC*", "times": "3", "rev-vdW-DF2": [-0.48, 0.82, 4.7, 6.3, 7.4], "r²SCAN+rVV10": [-0.42, 0.89, 4.1, 5.7, 6.9], "optB88-vdW": [-0.52, 0.83, 4.7, 6.3, 7.3], "RPBE": [-0.55, 0.82, 4.8, 6.3, 7.4], "bonds_at_the_saddle": "C–H 1.60 Å", "log10_prefactor": 13.5}, {"step": "Si* + H* → SiH*", "times": "3/2", "rev-vdW-DF2": [0.24, 0.34, 9.9, 10.5, 11.0], "r²SCAN+rVV10": [0.25, 0.36, 9.6, 10.3, 10.8], "optB88-vdW": [0.18, 0.32, 10.1, 10.7, 11.1], "RPBE": [0.11, 0.3, 10.3, 10.9, 11.3], "bonds_at_the_saddle": "Si–H 2.09 Å", "log10_prefactor": 13.5}, {"step": "SiH* + H* → SiH2*", "times": "3/2", "rev-vdW-DF2": [0.13, 0.14, 11.5, 11.9, 12.1], "r²SCAN+rVV10": [0.11, 0.14, 11.7, 12.0, 12.2], "optB88-vdW": [0.11, 0.13, 11.7, 12.0, 12.3], "RPBE": [0.09, 0.12, 11.9, 12.2, 12.4], "bonds_at_the_saddle": "Si–H 2.31 Å", "log10_prefactor": 13.1}, {"step": "acac* + SiH2* → SiH2OC(CH3)(CHC(CH3)(O))*", "times": "3/2", "rev-vdW-DF2": [0.01, 0.59, 7.4, 8.5, 9.2], "r²SCAN+rVV10": [0.02, 0.59, 7.5, 8.5, 9.3], "optB88-vdW": [-0.03, 0.57, 7.7, 8.7, 9.4], "RPBE": [0.1, 0.57, 7.7, 8.7, 9.4], "bonds_at_the_saddle": "O–Si 2.42 Å", "log10_prefactor": 13.7}, {"step": "SiH2OC(CH3)(CHC(CH3)(O))* + H* → SiH3OC(CH3)(CHC(CH3)(O))(g)", "times": "3/2", "note": "No minimum was found for SiH3OC(CH3)(CHC(CH3)(O))*, whose pieces stand for it.", "rev-vdW-DF2": [4.33, 4.33, -26.5, -18.3, -12.5], "r²SCAN+rVV10": [5.01, 5.01, -33.8, -24.3, -17.6], "optB88-vdW": [4.04, 4.04, -23.4, -15.7, -10.4], "RPBE": [1.91, 1.91, -0.7, 3.0, 5.6], "log10_prefactor": 19.8}, {"step": "C* + H* → CH*", "times": "3/2", "rev-vdW-DF2": [-0.05, 0.79, 4.9, 6.4, 7.5], "r²SCAN+rVV10": [0.04, 0.86, 4.2, 5.8, 7.0], "optB88-vdW": [-0.11, 0.79, 5.0, 6.4, 7.5], "RPBE": [-0.12, 0.78, 5.1, 6.6, 7.6], "bonds_at_the_saddle": "C–H 1.62 Å", "log10_prefactor": 13.4}, {"step": "CH* + C* → CHC*", "times": "3", "rev-vdW-DF2": [0.3, 1.35, -1.4, 1.1, 2.9], "r²SCAN+rVV10": [0.41, 1.48, -2.8, 0.0, 1.9], "optB88-vdW": [0.32, 1.36, -1.5, 1.1, 2.8], "RPBE": [0.26, 1.31, -0.9, 1.5, 3.2], "bonds_at_the_saddle": "C–C 2.12 Å", "log10_prefactor": 13.0}, {"step": "Ru* → Ru(s)", "reaction_energy_eV": {"rev-vdW-DF2": -1.34, "r²SCAN+rVV10": -1.37, "optB88-vdW": -1.26, "RPBE": -1.24}}]}, {"dose": "SiH4", "sum": "3/2 SiH4(g) + 6 CHC* → 3 C2H4(g) + 3 C2* + 3/2 Si*", "steps": [{"step": "SiH4(g) → SiH2* + 2 H*", "times": "3/2", "note": "No minimum was found for SiH4*, whose pieces stand for it.", "rev-vdW-DF2": [-3.37, 0.0, 5.2, 5.1, 5.1], "r²SCAN+rVV10": [-3.84, 0.0, 5.2, 5.1, 5.1], "optB88-vdW": [-3.06, 0.0, 5.2, 5.1, 5.1], "RPBE": [-2.54, 0.0, 5.2, 5.1, 5.1]}, {"step": "CHC* → C2* + H*", "times": "3", "rev-vdW-DF2": [0.48, 1.31, 0.7, 2.9, 4.5], "r²SCAN+rVV10": [0.42, 1.31, 0.7, 2.9, 4.5], "optB88-vdW": [0.52, 1.35, 0.3, 2.6, 4.2], "RPBE": [0.55, 1.37, 0.0, 2.4, 4.0], "bonds_at_the_saddle": "C–H 1.60 Å", "log10_prefactor": 14.4}, {"step": "SiH2* → SiH* + H*", "times": "3/2", "rev-vdW-DF2": [-0.13, 0.01, 13.0, 13.1, 13.1], "r²SCAN+rVV10": [-0.11, 0.02, 13.0, 13.1, 13.1], "optB88-vdW": [-0.11, 0.02, 13.0, 13.1, 13.1], "RPBE": [-0.09, 0.03, 13.0, 13.1, 13.1], "bonds_at_the_saddle": "Si–H 2.31 Å", "log10_prefactor": 13.2}, {"step": "SiH* → Si* + H*", "times": "3/2", "rev-vdW-DF2": [-0.24, 0.1, 12.5, 12.6, 12.7], "r²SCAN+rVV10": [-0.25, 0.11, 12.4, 12.5, 12.6], "optB88-vdW": [-0.18, 0.14, 12.0, 12.2, 12.4], "RPBE": [-0.11, 0.19, 11.5, 11.8, 12.0], "bonds_at_the_saddle": "Si–H 2.09 Å", "log10_prefactor": 13.5}, {"step": "CHC* + H* → CH2C*", "times": "3", "rev-vdW-DF2": [0.1, 0.9, 3.8, 5.4, 6.6], "r²SCAN+rVV10": [0.18, 0.94, 3.3, 5.1, 6.3], "optB88-vdW": [-0.03, 0.91, 3.7, 5.4, 6.6], "RPBE": [-0.05, 0.89, 3.9, 5.6, 6.8], "bonds_at_the_saddle": "C–H 1.48 Å", "log10_prefactor": 13.4}, {"step": "CH2C* + H* → CH2CH*", "times": "3", "rev-vdW-DF2": [0.52, 0.62, 6.5, 7.7, 8.5], "r²SCAN+rVV10": [0.57, 0.66, 6.1, 7.3, 8.2], "optB88-vdW": [0.5, 0.62, 6.5, 7.7, 8.5], "RPBE": [0.49, 0.6, 6.7, 7.8, 8.6], "bonds_at_the_saddle": "C–H 1.52 Å", "log10_prefactor": 13.1}, {"step": "CH2CH* + H* → C2H4*", "times": "3", "rev-vdW-DF2": [0.31, 0.59, 6.7, 7.9, 8.7], "r²SCAN+rVV10": [0.35, 0.62, 6.4, 7.6, 8.4], "optB88-vdW": [0.27, 0.59, 6.7, 7.9, 8.7], "RPBE": [0.28, 0.58, 6.8, 8.0, 8.7], "bonds_at_the_saddle": "C–H 1.57 Å", "log10_prefactor": 13.1}, {"step": "C2H4* → C2H4(g)", "times": "3", "rev-vdW-DF2": [1.45, 1.45, 1.4, 4.1, 6.0], "r²SCAN+rVV10": [1.72, 1.72, -1.5, 1.7, 3.9], "optB88-vdW": [1.28, 1.28, 3.3, 5.6, 7.3], "RPBE": [0.53, 0.53, 11.2, 12.2, 12.9], "log10_prefactor": 16.9}]}]}, "competing_reactions": {"fastest_steps_of_each_reactant_and_ligand": {"Ru(acac)3*": [{"step": "Ru(acac)3* → Ru(CH3C(O)CHC(CH2)O)(acac)2* + H*", "rev-vdW-DF2": [-1.77, 0.24, 11.6, 11.9, 12.0], "r²SCAN+rVV10": [-2.25, 0.13, 12.8, 12.8, 12.8], "optB88-vdW": [-1.5, 0.34, 10.5, 10.9, 11.3], "RPBE": [-0.39, 0.28, 11.2, 11.5, 11.7], "bonds_at_the_saddle": "C–H 1.42 Å", "log10_prefactor": 14.0}, {"step": "Ru(acac)3* → Ru(acac)2* + acac*", "values": "as above"}, {"step": "Ru(acac)3* + H* → Ru(acac)2* + Hacac*", "note": "Its top isn't a converged saddle, but is held where a learned potential's was.", "rev-vdW-DF2": [-1.18, 1.11, 1.6, 3.7, 5.1], "r²SCAN+rVV10": [-1.3, 1.11, 1.7, 3.7, 5.2], "optB88-vdW": [-0.93, 1.08, 1.9, 3.9, 5.3], "RPBE": [-0.16, 0.96, 3.2, 5.0, 6.3], "log10_prefactor": 13.4}, {"step": "Ru(acac)3* → Ru(acac)3(g)", "rev-vdW-DF2": [3.3, 3.3, -12.5, -6.3, -1.9], "r²SCAN+rVV10": [3.88, 3.88, -18.7, -11.4, -6.3], "optB88-vdW": [3.23, 3.23, -11.8, -5.7, -1.4], "RPBE": [-1.01, 0.0, 13.0, 13.1, 13.1], "log10_prefactor": 22.7}], "acac*": [{"step": "acac* → CH3C(O)CHC(CH2)O* + H*", "rev-vdW-DF2": [-0.54, 0.24, 12.0, 12.2, 12.4], "r²SCAN+rVV10": [-0.72, 0.12, 13.0, 13.1, 13.1], "optB88-vdW": [-0.45, 0.34, 11.0, 11.4, 11.7], "RPBE": [-0.41, 0.34, 11.0, 11.4, 11.7], "bonds_at_the_saddle": "C–H 1.43 Å", "log10_prefactor": 14.4}]}, "the_precursor_alone": {"about": "One dose and purge of the precursor on the clean face at 400 °C, in rev-vdW-DF2's simulation.", "gases_given_off_less_taken_up_per_nm2": {"H2(g)": 8.9, "CO(g)": 5.1, "Ru(acac)3(g)": -0.85}, "left_on_each_nm2": {"C2*": 2.9, "C*": 1.8}, "one_of_its_routes": "Ru(acac)3(g) → Ru(s) + 6 CO(g) + 21/2 H2(g) + 3 C2* + 3 C*", "steps": [{"step": "Ru(acac)3(g) → Ru(acac)3*", "values": "as above"}, {"step": "Ru(acac)3* → Ru(CH3C(O)CHC(CH2)O)(acac)2* + H*", "values": "as above"}, {"step": "Ru(CH3C(O)CHC(CH2)O)(acac)2* → Ru(acac)2* + CH3C(O)CHC(CH2)O*", "rev-vdW-DF2": [-0.54, 0.59, 7.0, 8.1, 8.9], "r²SCAN+rVV10": [-0.44, 0.82, 4.5, 6.1, 7.2], "optB88-vdW": [-0.43, 0.57, 7.3, 8.3, 9.1], "RPBE": [-0.67, 0.37, 9.4, 10.1, 10.6], "bonds_at_the_saddle": "Ru–O 2.77 Å", "log10_prefactor": 13.3}, {"step": "Ru(acac)2* → Ru(CH3C(O)CHC(CH2)O)(acac)* + H*", "values": "as above"}, {"step": "Ru(CH3C(O)CHC(CH2)O)(acac)* → Ru(acac)* + CH3C(O)CHC(CH2)O*", "values": "as above"}, {"step": "Ru(acac)* → Ru(CH3C(O)CHC(CH2)O)* + H*", "values": "as above"}, {"step": "Ru(CH3C(O)CHC(CH2)O)* → Ru* + CH3C(O)CHC(CH2)O*", "values": "as above"}, {"step": "CH3C(O)CHC(CH2)O* → CH2C(O)CHC(CH2)O* + H*", "times": "3", "values": "as above"}, {"step": "CH2C(O)CHC(CH2)O* → CH2C(O)CHC(CH)O* + H*", "times": "3", "values": "as above"}, {"step": "CH2C(O)CHC(CH)O* → CH2C(O)CHC(C)O* + H*", "times": "3", "values": "as above"}, {"step": "CH2C(O)CHC(C)O* → CH2C(CH)O* + CCO*", "times": "3", "values": "as above"}, {"step": "CH2C(CH)O* → CH2C(C)O* + H*", "times": "3", "values": "as above"}, {"step": "CH2C(C)O* → CCO* + CH2*", "times": "3", "values": "as above"}, {"step": "CCO* → CO* + C*", "times": "6", "values": "as above"}, {"step": "CO* → CO(g)", "times": "6", "rev-vdW-DF2": [2.03, 2.03, -5.3, -1.7, 0.8], "r²SCAN+rVV10": [2.22, 2.22, -7.3, -3.4, -0.6], "optB88-vdW": [1.99, 1.99, -4.8, -1.3, 1.1], "RPBE": [1.65, 1.65, -1.2, 1.7, 3.7], "log10_prefactor": 16.2}, {"step": "CH2* → CH* + H*", "times": "3", "values": "as above"}, {"step": "CH* + C* → CHC*", "times": "3", "values": "as above"}, {"step": "CHC* → C2* + H*", "times": "3", "values": "as above"}, {"step": "2 H* → H2*, with no saddle by assumption", "times": "21/2", "note": "Many starts of H2* fell apart as they relaxed on the learned potential PET-MAD, so the simulation lets it split and rejoin with no saddle, beside any path that has one. DFT didn't test that.", "reaction_energy_eV": {"rev-vdW-DF2": 0.71, "r²SCAN+rVV10": 0.77, "optB88-vdW": 0.67, "RPBE": 0.66}}, {"step": "H2* → H2(g)", "times": "21/2", "rev-vdW-DF2": [0.52, 0.52, 9.1, 9.9, 10.5], "r²SCAN+rVV10": [0.69, 0.69, 7.3, 8.5, 9.3], "optB88-vdW": [0.44, 0.44, 9.9, 10.6, 11.1], "RPBE": [0.28, 0.28, 11.6, 12.0, 12.3], "log10_prefactor": 14.5}, {"step": "Ru* → Ru(s)", "values": "as above"}]}, "by_thermodynamics": {"about": "Each reactant's most favourable overall reaction by itself or with the film, whatever its rate, among the calculated solids and this network's gases, by rev-vdW-DF2's free energy at 300 °C.", "Ru(acac)3": {"reaction": "Ru(acac)3(g) → Ru(s) + 27/4 C(s) + 3 CO2(g) + 21/4 CH4(g)", "electronic energy, and free energy at 200, 300 and 400 °C with each gas at 1 bar, in eV": {"rev-vdW-DF2": [-4.47, -9.47, -10.4, -11.32], "r²SCAN+rVV10": [-4.12, -9.11, -10.05, -10.97], "optB88-vdW": [-4.3, -9.3, -10.24, -11.15], "RPBE": [-5.27, -10.27, -11.2, -12.12]}, "agreement": "The functionals agree on the sign at 300 °C, where they differ by up to 1.15 eV, or 11% of its mean size."}, "SiH4": {"reaction": "Ru(s) + SiH4(g) → RuSi(s) + 2 H2(g)", "electronic energy, and free energy at 200, 300 and 400 °C with each gas at 1 bar, in eV": {"rev-vdW-DF2": [-1.39, -1.91, -2.01, -2.11], "r²SCAN+rVV10": [-1.5, -2.02, -2.12, -2.22], "optB88-vdW": [-1.15, -1.67, -1.76, -1.87], "RPBE": [-1.21, -1.73, -1.83, -1.93]}, "agreement": "The functionals agree on the sign at 300 °C, where they differ by up to 0.36 eV, or 19% of its mean size."}}, "decomposition_in_the_gas": {"method": "Single points in Gaussian bases in our DFT code, on PBE0-D3(BJ) structures, for the single steps that a search with the learned potential OrbMol-v2 found likeliest. Saddles have transition-state theory's rates, and bonds that break without one a ceiling, from rejoining at every collision. The rates are for 10 Pa of the vapour in 100 Pa of N2, and are forward ones alone, so less is lost where the products rejoin. Surfaces, chains and routes of several steps aren't counted, and can be far faster. Against 5 measured rates of silanes' and aluminium alkyls' eliminations at high pressure, the rates were off by a mean factor of 18.1 in ωB97M-V, 19.8 in PBE0-D3(BJ) and 86.0 in r²SCAN-D4. As free-energy barriers, in ωB97M-V, 8 differences between them of over 0.2 eV (0.68 on average) were 29% off, and 100% had the right sign. So ωB97M-V missed our pass mark (tenfold, with differences under 50% off and 85% right in sign). No transition metal's rate was checked, nor the slowing at low pressure. These rates aren't in the simulation.", "Ru(acac)3": {"fastest_at_400_°C": "Ru(acac)3 → Ru(CH3C(O)CHCO)(acac)2 + CH3", "log10 of a ceiling on the calculated channels' forward rate per second at 200, 300 and 400 °C": {"ωB97M-V": [-11.2, -6.0, -2.2], "PBE0-D3(BJ)": [-10.8, -5.5, -1.7], "r²SCAN-D4": [-7.6, -3.1, 0.1], "ωB97M(2)": [-9.3, -4.5, -1.1]}}, "SiH4": {"fastest_at_400_°C": "SiH4 → SiH2 + H2", "doubts": ["This molecule is one of the check's. At 837 °C and high pressure, ωB97M-V's rate for single molecules is 7.4 times too slow."], "log10 of the calculated channels' forward rate per second at 200, 300 and 400 °C": {"ωB97M-V": [-13.9, -9.4, -6.3], "PBE0-D3(BJ)": [-14.8, -10.2, -6.9], "r²SCAN-D4": [-15.2, -10.5, -7.2], "ωB97M(2)": [-14.9, -10.2, -7.0], "CCSD(T)": [-14.4, -9.8, -6.7]}}}}, "simulated_growth": {"about": "Simulated every 25 °C. Growth is the metal's atoms a nm² in the last cycle, and counts from 0.15. It's unlimited, as in chemical vapour deposition, if it's over 30 or if a dose of the precursor by itself still deposits over a quarter as much after 200 to 1,900 s of it, on the shared steps, which lack any traps or routes that this cycle's add. That deposit may then still be changing, by tenfold or more. What one reactant deposits otherwise is named at about that share, and etching is a net loss of the metal. Such rates assume an endless supply of gas. Self-limited growth needn't be saturated, since the cycle may clear the residues that stop a reactant by itself. A window is where growth is self-limited, the metal's share of the deposit is within 9 at.% of the film's, the precursor doesn't go on depositing with its residues, and no foreign solid is named. One is named only if it's favoured at the end of every dose (in unlimited growth, of the precursor's), among the elements and the incomplete set of compounds, nearly all binary, that were calculated. The face also has to hold over one atom a nm² of each of its foreign elements, even if only in whole ligands, so a solid may be favoured within a window too. Of several, the one that gains most for each of its atoms is named, though another may be more stable. All four functionals put every checked deposition from a halide, a carbonyl or RuO4 too far uphill, by about half of its enthalpy's mean size, so a lack of growth, or etching, may be false even where they agree.", "doubt": "The precursor's carbon has no sink in the model's main runs, so any that stays shuts the face, and limits the growth by assumption. A lack of deposition by the precursor alone, or a window's upper end, is therefore no sign that it's stable. In the other limit, if its carbon can also become graphite with no barrier, which may be too easy, the precursor alone first goes on depositing at 175 °C in rev-vdW-DF2. Only bare C atoms and chains become graphite, so any other fragments can jam the face, and delay that by over 100 K.", "rev-vdW-DF2": {"outcomes": {"50 to 150 °C": "no growth of Ru, with solid Ru2Si3 favoured", "175 to 400 °C": "no growth of Ru, with solid SiC favoured", "425 to 650 °C": "no growth of Ru, with solid Ru2Si3 favoured"}, "°C": [100, 150, 200, 250, 300, 350, 400], "Ru in a cycle": [0, 0, 0, 0, 0, 0, 0], "Ru from the precursor alone, with no sink for its carbon": [0, 0, 0, 0, 0, 0, 0], "Ru from the precursor alone, if its residues can form solids, and its carbon graphite, with no barrier": [0, 0.025, 0.96, 15, 150, 1100, 6000], "C left in broken ligands by its first dose": [9.2, 10, 16, 13, 11, 9.0, 7.7], "at_400_°C_where_the_cycles_give_no_growth": {"left_on_each_nm2": {"Si*": 16, "C2*": 5.0, "C*": 0.9}, "most_limiting_step": "The face is still slowly filling with C, of which the doses remove less than they bring."}}, "r²SCAN+rVV10": {"outcomes": {"50 to 175 °C": "no growth of Ru, with solid Ru2Si3 favoured", "200 to 450 °C": "no growth of Ru, with solid SiC favoured", "475 °C": "no growth of Ru, with solid Ru2Si3 favoured", "500 °C": "no growth of Ru, with solid SiC favoured", "525 to 650 °C": "no growth of Ru, with solid Ru2Si3 favoured"}, "°C": [100, 150, 200, 250, 300, 350, 400], "Ru in a cycle": [0, 0, 0, 0, 0, 0, 0], "Ru from the precursor alone, with no sink for its carbon": [0, 0.0057, 0, 0, 0, 0, 0], "Ru from the precursor alone, if its residues can form solids, and its carbon graphite, with no barrier": [0, 0.0072, 0.12, 2.3, 28, 240, 1400], "C left in broken ligands by its first dose": [9.2, 9.1, 10, 15, 12, 12, 11], "at_400_°C_where_the_cycles_give_no_growth": {"left_on_each_nm2": {"Si*": 17, "C2*": 5.3, "C*": 0.59}, "most_limiting_step": "The face is still slowly filling with C, of which the doses remove less than they bring."}}, "optB88-vdW": {"outcomes": {"50 °C": "no growth of Ru, with solid Ru2Si3 favoured", "75 to 650 °C": "no growth of Ru, with solid SiC favoured"}, "°C": [100, 150, 200, 250, 300, 350, 400], "Ru in a cycle": [0, 0, 0, 0, 0, 0, 0], "Ru from the precursor alone, with no sink for its carbon": [0, 0.013, 0, 0, 0, 0, 0], "Ru from the precursor alone, if its residues can form solids, and its carbon graphite, with no barrier": [0, 0.043, 1.3, 14, 160, 1000, 5100], "C left in broken ligands by its first dose": [9.1, 9.3, 13, 11, 9.2, 8.0, 7.0], "at_400_°C_where_the_cycles_give_no_growth": {"left_on_each_nm2": {"Si*": 16, "C2*": 4.5, "C*": 1.3}, "most_limiting_step": "The face is still slowly filling with C, of which the doses remove less than they bring."}}, "RPBE": {"outcomes": {"50 to 650 °C": "no growth of Ru, with solid Ru2Si3 favoured"}, "°C": [100, 150, 200, 250, 300, 350, 400], "Ru in a cycle": [0, 0, 0, 0, 0, 0, 0], "Ru from the precursor alone, with no sink for its carbon": [0, 0, 0, 0, 0, 0, 0], "Ru from the precursor alone, if its residues can form solids, and its carbon graphite, with no barrier": [0, 0, 0, 0, 0, 0, 0], "C left in broken ligands by its first dose": [0, 0, 0, 0, 0, 0, 0], "at_400_°C_where_the_cycles_give_no_growth": {"left_on_each_nm2": {"Si*": 16}}}, "rev-vdW-DF2, if every adsorbate crowds every other": {"50 to 150 °C": "no growth of Ru, with solid C favoured", "175 to 650 °C": "no growth of Ru, with solid Ru2Si3 favoured"}}, "one_simulated_cycle": {"about": "Cycle 100 of rev-vdW-DF2's simulation at 400 °C, on each nm². Only the largest amounts are given.", "doses": [{"dose": "Ru(acac)3", "gases_given_off_less_taken_up": {}, "left_after_its_purge": {"Si*": 16, "C2*": 5.0, "C*": 0.9}}, {"dose": "SiH4", "gases_given_off_less_taken_up": {}, "left_after_its_purge": {"Si*": 16, "C2*": 5.0, "C*": 0.9}}]}, "simulated_window_up_to_400_°C": {"rev-vdW-DF2": "none", "r²SCAN+rVV10": "none", "optB88-vdW": "none", "RPBE": "none", "agreement": "No functional has one.", "rev-vdW-DF2, if every adsorbate crowds every other": "none"}}